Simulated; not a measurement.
{"formula": "FeAu2", "space_group": "C2/m", "property": "band gap", "method": {"name": "HSE06, without phonons or spin–orbit coupling", "program": "dft", "known_error": "In our tests HSE06 closed several narrow gaps, of up to 0.3 eV, and an optical one of 0.75 eV. A zero can also be false where the real crystal has a lower symmetry."}, "notes": ["The remaining notes are on the crystal's structure and ground state.", "r²SCAN puts the magnetic metals Cr, Fe and Co too low in energy beside many of their compounds, so one that has been made can seem unstable, most of all where that element is among its competing phases.", "r²SCAN can give a metal moments that are too large, or that the real one lacks, and can choose the wrong order."], "caution": "The crystal's structure or ground state is in some doubt; see the notes after the results.", "structure": {"cell": {"a": 9.449, "b": 2.955, "c": 7.405, "beta": 112.45}, "sites": [["Fe", "4i", 0.1857, 0, 0.0789], ["Au", "4i", 0.1663, 0, 0.5951], ["Au", "4i", 0.4947, 0, 0.7807]], "relaxed_in": "r²SCAN", "starting_structure": "a calculated one from the Alexandria database"}, "values": {"band_gap_eV": 0.0}, "ground_state": {"method": "r²SCAN", "program": "dft", "energy_above_hull_meV_per_atom": 50, "band_gap_eV": 0.0, "band_gap_with_spin_orbit_eV": 0.0, "magnetic_order": "antiferromagnetic", "kind_of_order_is_decided_in_this_method": false}, "notes_on_the_results": {"notes": ["The remaining notes are on the crystal's structure and ground state.", "The magnetic order is undecided, since the lowest states are too close to rank with confidence."]}, "run_times": {"this_property": ["HSE06 single point with band energies (12 atoms, 90 k-points, bands at 9 k-points, spin-polarised): 82 s on 16 vCPUs (AMD EPYC).", "HSE06 single point (12 atoms, 90 k-points, spin-polarised): 69 s on 16 vCPUs (AMD EPYC).", "Together these used 40 vCPU-minutes."]}}